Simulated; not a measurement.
{"formula": "C7H11N3O3", "space_group": "P-1", "property": "electric field gradients and quadrupole couplings", "method": {"name": "r²SCAN+rVV10", "program": "dft", "known_error": "In our tests on 74 crystals, 83 quadrupole couplings of various elements lay typically 10% from the measured ones, and within 25% four times in five, though small ones can be far off."}, "notes": ["The gradients are for atoms at rest. Vzz is the tensor's principal value of largest size. A coupling is the size of eQVzz/h, for the isotope's tabulated quadrupole moment Q (Stone, IAEA, INDC(NDS)-0833, 2021). A site's number counts its element's sites in the structure's order.", "Our tests had no ²H, and no ¹⁴N in a molecule. Where water or a CH₃, NH₃ or NH₄ group turns, a measured coupling is an average, and can be far smaller.", "The remaining notes are on the crystal's structure and ground state.", "In a crystal of molecules, the gap in r²SCAN+rVV10 was typically 35 to 45% narrower than by G₀W₀ in our tests."], "caution": "Some of these results are doubtful; see the notes after them.", "values": {"sites": {"C1": {"Vzz_1e21_V_per_m2": 1.15, "asymmetry": 0.29}, "C2": {"Vzz_1e21_V_per_m2": 2.71, "asymmetry": 0.44}, "C3": {"Vzz_1e21_V_per_m2": 1.27, "asymmetry": 0.14}, "C4": {"Vzz_1e21_V_per_m2": -2.45, "asymmetry": 0.84}, "C5": {"Vzz_1e21_V_per_m2": -1.91, "asymmetry": 0.29}, "C6": {"Vzz_1e21_V_per_m2": 1.12, "asymmetry": 0.35}, "C7": {"Vzz_1e21_V_per_m2": 0.79, "asymmetry": 0.32}, "H1": {"Vzz_1e21_V_per_m2": 2.79, "asymmetry": 0.04, "isotope": "2H", "quadrupole_coupling_size_MHz": 0.193, "highest_NQR_line_MHz": 0.146}, "H2": {"Vzz_1e21_V_per_m2": 2.75, "asymmetry": 0.05, "isotope": "2H", "quadrupole_coupling_size_MHz": 0.19, "highest_NQR_line_MHz": 0.145}, "H3": {"Vzz_1e21_V_per_m2": 2.8, "asymmetry": 0.03, "isotope": "2H", "quadrupole_coupling_size_MHz": 0.194, "highest_NQR_line_MHz": 0.147}, "H4": {"Vzz_1e21_V_per_m2": 3.48, "asymmetry": 0.11, "isotope": "2H", "quadrupole_coupling_size_MHz": 0.24, "highest_NQR_line_MHz": 0.187}, "H5": {"Vzz_1e21_V_per_m2": 2.82, "asymmetry": 0.02, "isotope": "2H", "quadrupole_coupling_size_MHz": 0.195, "highest_NQR_line_MHz": 0.147}, "H6": {"Vzz_1e21_V_per_m2": 2.82, "asymmetry": 0.02, "isotope": "2H", "quadrupole_coupling_size_MHz": 0.195, "highest_NQR_line_MHz": 0.147}, "H7": {"Vzz_1e21_V_per_m2": 2.78, "asymmetry": 0.04, "isotope": "2H", "quadrupole_coupling_size_MHz": 0.192, "highest_NQR_line_MHz": 0.146}, "H8": {"Vzz_1e21_V_per_m2": 2.81, "asymmetry": 0.03, "isotope": "2H", "quadrupole_coupling_size_MHz": 0.194, "highest_NQR_line_MHz": 0.147}, "H9": {"Vzz_1e21_V_per_m2": 2.82, "asymmetry": 0.2, "isotope": "2H", "quadrupole_coupling_size_MHz": 0.195, "highest_NQR_line_MHz": 0.156}, "H10": {"Vzz_1e21_V_per_m2": 2.72, "asymmetry": 0.02, "isotope": "2H", "quadrupole_coupling_size_MHz": 0.188, "highest_NQR_line_MHz": 0.142}, "H11": {"Vzz_1e21_V_per_m2": 2.79, "asymmetry": 0.04, "isotope": "2H", "quadrupole_coupling_size_MHz": 0.193, "highest_NQR_line_MHz": 0.146}, "O1": {"Vzz_1e21_V_per_m2": 20.3, "asymmetry": 0.96, "isotope": "17O", "quadrupole_coupling_size_MHz": 12.6, "highest_NQR_line_MHz": 3.34}, "O2": {"Vzz_1e21_V_per_m2": -21.6, "asymmetry": 0.8, "isotope": "17O", "quadrupole_coupling_size_MHz": 13.4, "highest_NQR_line_MHz": 3.66}, "O3": {"Vzz_1e21_V_per_m2": 14.7, "asymmetry": 0.64, "isotope": "17O", "quadrupole_coupling_size_MHz": 9.1, "highest_NQR_line_MHz": 2.56}, "N1": {"Vzz_1e21_V_per_m2": -1.93, "asymmetry": 0.7, "Vzz_axis": "at 58° to its shortest bond (to O)", "isotope": "14N", "quadrupole_coupling_size_MHz": 0.954, "highest_NQR_line_MHz": 0.881}, "N2": {"Vzz_1e21_V_per_m2": 5.73, "asymmetry": 0.89, "Vzz_axis": "towards a neighbouring N", "isotope": "14N", "quadrupole_coupling_size_MHz": 2.83, "highest_NQR_line_MHz": 2.76}, "N3": {"Vzz_1e21_V_per_m2": 8.84, "asymmetry": 0.47, "Vzz_axis": "at 56° to its shortest bond (to C)", "isotope": "14N", "quadrupole_coupling_size_MHz": 4.37, "highest_NQR_line_MHz": 3.8}}}, "structure": {"cell": {"a": 6.329, "b": 6.484, "c": 11.215, "alpha": 83.12, "beta": 78.59, "gamma": 67.88}, "sites": [["C", "2i", 0.0268, 0.2519, 0.1311], ["C", "2i", 0.1786, 0.0133, 0.6307], ["C", "2i", 0.2288, 0.7109, 0.8199], ["C", "2i", 0.2523, 0.7992, 0.6898], ["C", "2i", 0.2615, 0.9811, 0.5037], ["C", "2i", 0.3223, 0.8278, 0.8966], ["C", "2i", 0.3699, 0.4603, 0.8271], ["H", "2i", 0.0426, 0.3058, 0.0348], ["H", "2i", 0.0855, 0.351, 0.1796], ["H", "2i", 0.137, 0.0771, 0.1396], ["H", "2i", 0.1508, 0.2785, 0.4445], ["H", "2i", 0.2275, 1.0068, 0.8957], ["H", "2i", 0.3099, 0.3662, 0.7758], ["H", "2i", 0.3029, 0.7616, 0.9907], ["H", "2i", 0.3492, 0.3998, 0.9221], ["H", "2i", 0.4479, 0.4952, 0.6046], ["H", "2i", 0.4458, 0.5758, 0.2048], ["H", "2i", 0.5053, 0.7962, 0.8631], ["O", "2i", 0.0178, 0.3855, 0.6039], ["O", "2i", 0.0408, 0.7621, 0.2139], ["O", "2i", 0.2358, 0.1309, 0.4115], ["N", "2i", 0.0452, 0.2198, 0.6777], ["N", "2i", 0.3656, 0.665, 0.5992], ["N", "2i", 0.3746, 0.7675, 0.485]], "relaxed_in": "r²SCAN+rVV10", "starting_structure": "a measured one from the Crystallography Open Database"}, "ground_state": {"method": "r²SCAN+rVV10", "program": "dft", "energy_above_hull_meV_per_atom": 325, "magnetic_order": "none"}, "notes_on_the_results": {"notes": ["By Löwdin's projections, N1's p orbital along the axis of Vzz holds 1.12 electrons, and the two across it 1.07 each on average; N2's p orbital along the axis of Vzz holds 1.08 electrons, and the two across it 1.39 each on average; N3's p orbital along the axis of Vzz holds 0.98 electrons, and the two across it 1.43 each on average. These counts move charge from anions to cations, so they compare only between sites with like neighbours, and to about 0.03 electron. In our tests such counts followed large changes of a gradient, but not always those of about 10%.", "Where the asymmetry is near 1, Vzz's sign and axis say little.", "The remaining notes are on the crystal's structure and ground state.", "Its volume ends 5% smaller than in the measured structure from which it began. The calculation leaves out thermal and zero-point expansion."]}, "run_times": {"this_property": ["r²SCAN+rVV10 single point with electric field gradients (48 atoms, 108 k-points): 21 s on 16 vCPUs (Intel Xeon).", "r²SCAN+rVV10 single point (48 atoms, 108 k-points): 35 s on 16 vCPUs (Intel Xeon).", "Together these used 15 vCPU-minutes."]}}